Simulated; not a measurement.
{"formula": "Ba2Ca2BiAsO", "space_group": "I4mm", "property": "band gap", "method": {"name": "HSE06, without phonons or spin–orbit coupling, but for the values that name the coupling", "program": "dft", "known_error": "In our tests on 56 compounds of Tl, Pb or Bi, HSE06 without spin–orbit coupling missed the measured gap by 0.5 eV on average, and was usually too wide."}, "notes": ["The change that spin–orbit coupling makes to the gap is from HSE06 made self-consistent with it.", "The gap with the coupling is the one to compare with measurement.", "In our tests on 16 gaps under 4 eV, HSE06 with the coupling was 0.2 eV narrower than measured on average, and it can be 1 eV narrower in an ionic crystal.", "Coordinates of k are in the reciprocal axes of the conventional cell.", "The remaining notes are on the crystal's structure and ground state.", "The ground state's two gaps alone don't show whether spin–orbit coupling has inverted the bands."], "caution": "Some of these results are doubtful; see the notes after them.", "structure": {"cell": {"a": 4.805, "c": 17.483}, "sites": [["Ba", "2a", 0, 0, 0], ["Ba", "2a", 0, 0, 0.3368], ["Ca", "4b", 0, 0.5, 0.1577], ["Bi", "2a", 0, 0, 0.7905], ["As", "2a", 0, 0, 0.5391], ["O", "2a", 0, 0, 0.1545]], "relaxed_in": "r²SCAN+rVV10", "starting_structure": "a calculated one from the Open Quantum Materials Database"}, "values": {"band_gap_eV": 0.9, "gap_type": "direct", "valence_top_at": "zone-boundary point k = (0, 0, 1)", "conduction_bottom_at": "zone-boundary point k = (0, 0, 1)", "least_direct_gap_eV": 0.9, "band_gap_with_spin_orbit_eV": 0.39, "least_direct_gap_with_spin_orbit_eV": 0.39}, "ground_state": {"method": "r²SCAN+rVV10", "program": "dft", "energy_above_hull_meV_per_atom": 13, "band_gap_eV": 0.64, "band_gap_with_spin_orbit_eV": 0.2, "magnetic_order": "none"}, "notes_on_the_results": {"notes": ["In so narrow a gap the coupling may have inverted the bands, which this calculation doesn't check."]}, "run_times": {"this_property": ["HSE06 single point (7 atoms, 72 k-points): 16 s on 16 vCPUs (AMD EPYC).", "HSE06+SOC single point (7 atoms, 72 k-points): 3.0 min on 16 vCPUs (AMD EPYC).", "HSE06+SOC single point with band energies, 2 runs (7 atoms, 72 k-points, bands at 3 k-points): 4.6 to 4.7 min each on 16 vCPUs (AMD EPYC).", "Together these used 3.3 vCPU-hours."]}}